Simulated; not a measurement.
{"formula": "TaNb15", "space_group": "Cmmm", "property": "electric field gradients and quadrupole couplings", "method": {"name": "r²SCAN", "program": "dft", "known_error": "In our tests on 74 crystals, 83 quadrupole couplings of various elements lay typically 10% from the measured ones, and within 25% four times in five, though small ones can be far off."}, "notes": ["Spin–orbit coupling is left out, which can move the gradients at and beside Ta. In our tests it moved some heavy elements' by next to nothing, and Bi's in Bi₂Se₃ by over half."], "caution": "Some of these results are doubtful; see the notes after them.", "values": {"sites": null}, "structure": {"cell": {"a": 6.61, "b": 9.327, "c": 9.354}, "sites": [["Ta", "2a", 0, 0, 0], ["Nb", "2b", 0.5, 0, 0], ["Nb", "2c", 0.5, 0, 0.5], ["Nb", "2d", 0, 0, 0.5], ["Nb", "4e", 0.25, 0.25, 0], ["Nb", "4f", 0.25, 0.25, 0.5], ["Nb", "8n", 0, 0.2483, 0.2481], ["Nb", "8o", 0.2514, 0, 0.2512]], "relaxed_in": "r²SCAN", "starting_structure": "a guess, made by putting other elements into another crystal's structure, and relaxing or resizing it with learned potentials"}, "ground_state": {"method": "r²SCAN", "program": "dft", "energy_above_hull_meV_per_atom": 1, "magnetic_order": "none"}, "notes_on_the_results": {"notes": ["The gradients are for atoms at rest. Vzz is the tensor's principal value of largest size, in 10²¹ V/m², and η its asymmetry. C_Q is the size of eQVzz/h, for ⁹³Nb, which has spin 9/2 and Q = −320 mb (Stone, IAEA, INDC(NDS)-0833, 2021). A site's number counts its element's sites in the structure's order. None is given as a value, since a gradient at Nb didn't settle.", "The gradient at Nb1 didn't settle, since its Vzz of about −0.42 changes by 0.15 on a coarser mesh of k-points.", "The gradient at Nb2 didn't settle, since its Vzz of about −0.05 changes by 0.25 on a coarser mesh of k-points.", "At Nb3, Vzz = +0.32 along a and η = 0.66, so ⁹³Nb has C_Q = 2.44 MHz and its highest NQR line at 0.392 MHz. A coarser mesh of k-points changes it by 24%.", "At Nb4, Vzz = −1.39 towards a neighbouring Ta and η = 0.32, so ⁹³Nb has C_Q = 10.8 MHz and its highest NQR line at 1.78 MHz. A coarser mesh of k-points changes it by 11%.", "The gradient at Nb5 didn't settle, since its Vzz of about −0.50 changes by 0.13 on a coarser mesh of k-points.", "The gradient at Nb6 didn't settle, since its Vzz of about −0.21 changes by 0.12 on a coarser mesh of k-points.", "At Nb7, Vzz = −0.52 along its bonds to Nb and Ta and η = 0.10, so ⁹³Nb has C_Q = 3.99 MHz and its highest NQR line at 0.665 MHz. A coarser mesh of k-points changes it by 25%.", "By Löwdin's projections, Nb3's d orbitals hold 4.35 electrons, and dxy + dx²−y² − (dxz + dyz)/2 − dz² is 0.00, with z along the axis of Vzz; Nb4's d orbitals hold 4.37 electrons, and dxy + dx²−y² − (dxz + dyz)/2 − dz² is −0.03, with z along the axis of Vzz; Nb7's d orbitals hold 4.35 electrons, and dxy + dx²−y² − (dxz + dyz)/2 − dz² is −0.01, with z along the axis of Vzz. These counts move charge from anions to cations, so they compare only between sites with like neighbours, and to about 0.03 electron. A positive imbalance makes Vzz more positive, but uneven p orbitals, which aren't counted, often outweigh it.", "Vzz at other sites: Ta +0.16. Vzz at Ta is unsure, since it changes much with the k-points.", "At another element's site that isn't called unsure, a coarser mesh of k-points may change the gradient by up to a quarter, or by 0.04 × 10²¹ V/m² where it is small."]}, "run_times": {"this_property": ["r²SCAN single point with electric field gradients, 2 runs (16 atoms): 12 s (360 k-points) and 25 s (847 k-points) on 16 vCPUs.", "r²SCAN single point (16 atoms, 768 k-points): 37 s on 16 vCPUs (Intel Xeon).", "Together these used 20 vCPU-minutes."]}}